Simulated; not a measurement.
{"formula": "Sc3Pd2Al3", "space_group": "P-62m", "property": "orbital make-up of the electronic states", "method": {"name": "r²SCAN, with Löwdin's projections of the states", "program": "our DFT code", "known_error": "In our tests on 61 crystals, our DFT code and VASP agreed within 0.05 eV on a centre and 1 point on a share nine times in ten, but another choice of orbitals often changes a share by 10 to 60% of itself, and typically moves a centre by 0.1 eV, or by 0.3 for an early metal's d and 0.7 for a metal's p."}, "notes": ["Our DFT code projects the states on free atoms' orbitals, made orthogonal by Löwdin's method, and our own script averages over energy, so counts and shares are approximate.", "A shell's centre is the mean energy of the middle 80% of its filled states, over all its element's atoms, and its marks are the means around their 10% and 90% points. Its count includes its share of the bonds, so a formally empty shell has one too.", "Energies are from the Fermi level, and states are counted down to −12 eV, or −17 for Sc 3d and Al 3p. A shell may have gaps between its marks, so its centre is a mean and needn't be a level. Weight in a distant band can pull a mark far out, and the centre too.", "Densities of states are of both spins, and are converged to about 5%, except beside narrow peaks and in dips. Those at the Fermi level are averaged over about 0.1 eV, so beside a steep edge they take in its tail.", "The rest of the states lies in shells that aren't named, such as most elements' outer s, or in no orbital, as between the atoms. Most metals' empty p shells aren't projected on, so their neighbours' counts and shares take in part of that weight.", "The d shell of Sc is wide enough to take in part of the neighbours' states, so its weight in the filled states and at the Fermi level can be too high."], "values": {"filled_shells": {"Sc 3d": {"electrons_per_atom": 1.8, "centre_eV": -2.17, "lower_mark_eV": -4.9, "upper_mark_eV": -0.3}, "Pd 4d": {"electrons_per_atom": 9.3, "centre_eV": -3.94, "lower_mark_eV": -4.7, "upper_mark_eV": -2.7}, "Al 3p": {"electrons_per_atom": 2.4, "centre_eV": -2.54, "lower_mark_eV": -5.8, "upper_mark_eV": -0.5}}, "states_at_the_fermi_level_per_eV_per_atom": 0.6, "mean_states_per_eV_per_atom_in_ranges_from_the_fermi_level": {"−1.5 to 0 eV": 0.56, "−0.3 to 0 eV": 0.56, "0 to 0.3 eV": 0.65, "0 to 1.5 eV": 0.59}, "shares_at_the_fermi_level_percent": {"Sc 3d": 52, "Al 3p": 29, "Pd 4d": 5, "the rest": 14}, "states_at_the_fermi_level_per_eV_per_atom_of_its_element": {"Sc 3d": 0.84, "Pd 4d": 0.12, "Al 3p": 0.46}}, "structure": {"cell": {"a": 7.121, "c": 3.367}, "sites": [["Sc", "3f", 0.4135, 0, 0], ["Pd", "2d", "1/3", "2/3", 0.5], ["Al", "3g", 0.7705, 0, 0.5]], "relaxed_in": "r²SCAN", "starting_structure": "a calculated one from the Alexandria database"}, "ground_state": {"method": "r²SCAN", "program": "our DFT code", "energy_above_hull_meV_per_atom": 107, "magnetic_order": "none"}, "notes_on_the_results": {"notes": ["Within 1.5 eV of the Fermi level the density of states, per eV and atom and averaged over about 0.1 eV, is highest (0.83) at +1.30 eV. Within 1.5 eV of the Fermi level it is lowest (0.39) at the lower end of that range."]}, "run_times": {"this_property": ["Our DFT code, r²SCAN single point with density of states (8 atoms, 396 k-points, 2,420-point k-mesh for the density of states): 79 s on 4 vCPUs (Intel Xeon)."]}}